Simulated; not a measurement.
{"guest": "In", "face": "CoAl(110)", "about": "In in place of Co, from the face inwards. That bears on whether it gathers at the face of a growing film of CoAl, or is buried in it. The face was cut from the crystal with a = 2.84 Å, with Al and Co outermost. It's the face that NiAl and RhAl have lowest in rev-vdW-DF2, and its surface energy is 5% above that of CoAl's own lowest, (210), at the middle of the film's range of chemical potentials. In r²SCAN+rVV10 a thinner clean slab has a lower magnetic state, which isn't used.", "method": "Plane-wave PAW DFT in VASP 6.6.1, with its usual datasets at 450 eV. rev-vdW-DF2 made the structures, from the proposals of the learned potential PET-MAD. RPBE, BEEF-vdW and r²SCAN+rVV10 are single points on those, with all lengths scaled to each one's own lattice. The face is an ideal one, in a small cell with no other defect, and energies are electronic unless they say otherwise. The slab is Al36Co36, 10.1 Å thick with its lowest 24 atoms held, in a cell of 0.68 nm² by 23.5 Å. Its k-mesh is 3×3 for structures and 4×4 shifted for energies, which are extrapolated from a Gaussian smearing of 0.2 eV, and have a dipole correction. The slab's runs have no spin, and each state was tested for a magnet from one start in rev-vdW-DF2. Against rev-vdW-DF2's, lengths are +1.3% in RPBE, +0.7% in BEEF-vdW, -0.7% in r²SCAN+rVV10. The guest is counted from InH3 less 3/2 H2, in the gas, and the atom that it replaces from ferromagnetic solid Co, which needn't be in equilibrium with this compound.", "search": "One Co atom was replaced in each of 3 of its planes. At each site, PET-MAD relaxed 32 starts up to 1.5 Å off the site, and DFT the lowest one or two that stayed within 2.4 Å of it and left the other atoms on theirs. Any structure in which whole planes of the film had slid was set aside, even if lower, since these values are for the unfaulted film. The guest may be lower between the atoms, on top of the face, or where a neighbour has filled the site, none of which is sought here, and nor is any barrier.", "known_errors": ["Our check against measurements, mostly quoted ones, had only lone atoms in pure metals, with no halogen and only two on a lattice site. It added the interstitials' zero-point energies. For the deepest H's energy against the enthalpy of solution in the bulk, in 14 cases (H), rev-vdW-DF2 was off by a mean 0.11 eV (24% of their mean size), and by 21% in the changes between them, which met our mark. The first figure is 42% in RPBE, 52% in BEEF-vdW and 23% in r²SCAN+rVV10. For the face's state against the deepest, beside the enthalpy of segregation, in 15 cases (C, S, Si and H), rev-vdW-DF2 was off by a mean 0.29 eV (23% of their mean size), and by 56% in the changes between them, which missed our mark. The first figure is 25% in RPBE, 25% in BEEF-vdW and 30% in r²SCAN+rVV10. Those on a lattice site were off by 0.70 eV (50%) and 0.75 eV (79%), against measurements that we had marked beforehand as weak.", "In random samples, the differences between a case's states and tops moved by a mean 0.01 eV (1% of their mean size) and at most 0.10 eV, in 174 cases, with two more k-points each way in rev-vdW-DF2. Lone atoms' formation energies then moved by a mean 0.01 eV (1% of their mean size) and at most 0.14 eV, in 171 cases. The Bader charges' grid wasn't tested.", "Our DFT code, a second code with its own datasets, differed on the energies between states and tops by a mean 0.02 eV (1% of their mean size) and at most 0.14 eV, in 122 cases, and in r²SCAN+rVV10 by a mean 0.02 eV (1% of their mean size) and at most 0.15 eV, in 122 cases. It didn't repeat the formation energies.", "On lattice sites, a larger slab moved those differences in rev-vdW-DF2 by a mean 0.11 eV (13% of their mean size) and at most 0.53 eV, in 18 cases, and the formation energies by a mean 0.09 eV (5% of their mean size) and at most 0.59 eV, in 20 cases.", "Between the atoms, a larger slab moved those differences in rev-vdW-DF2 by a mean 0.08 eV (4% of their mean size) and at most 0.37 eV, in 9 cases, and the formation energies by a mean 0.05 eV (4% of their mean size) and at most 0.20 eV, in 9 cases.", "With three times the starts, on the same potential, 1 of 119 states and 1 of 15 tops were new or over 0.05 eV lower."], "sites": [{"site_under_the_outermost_atoms_Å": 0.2, "the_guest_lies": "beside or over the vacancy, rather than in it", "formation_energy_eV": {"rev-vdW-DF2": -2.19, "RPBE": -1.77, "BEEF-vdW": -2.02, "r²SCAN+rVV10": -2.28, "range": "0.51 eV, 25% of their mean size", "signs": "agree"}, "energy_over_that_at_4.1_Å_eV": {"rev-vdW-DF2": -3.69, "RPBE": -3.6, "BEEF-vdW": -3.71, "r²SCAN+rVV10": -3.97, "range": "0.37 eV, 10% of their mean size", "signs": "agree"}, "in_rev-vdW-DF2": {"move_off_the_site_Å": 1.24, "height_over_the_clean_face's_outermost_atoms_Å": 1.04, "nearest_neighbours_Å": {"Al": [2.79, 2.79, 2.82, 2.82], "Co": [2.99, 3.0]}, "bader_charge_e": -0.17, "largest_move_of_a_film_atom_Å": 0.16, "it_and_its_neighbours_Å": "In 0.00 0.00 1.04; Al 1.48 2.09 -0.06; Al -1.48 -2.10 -0.06; Al -2.51 0.68 -0.06; Al 2.51 -0.69 -0.05; Co -0.93 2.59 -0.14; Co 0.93 -2.59 -0.14"}}, {"site_under_the_outermost_atoms_Å": 2.1, "the_guest_lies": "in the site", "formation_energy_eV": {"rev-vdW-DF2": 0.4, "RPBE": 0.85, "BEEF-vdW": 0.67, "r²SCAN+rVV10": 0.52, "range": "0.45 eV, 74% of their mean size", "signs": "agree"}, "energy_over_that_at_4.1_Å_eV": {"rev-vdW-DF2": -1.1, "RPBE": -0.98, "BEEF-vdW": -1.02, "r²SCAN+rVV10": -1.17, "range": "0.19 eV, 18% of their mean size", "signs": "agree"}, "in_rev-vdW-DF2": {"move_off_the_site_Å": 0.29, "height_over_the_clean_face's_outermost_atoms_Å": -1.85, "nearest_neighbours_Å": {"Al": [2.61, 2.61, 2.63, 2.63, 2.77, 2.77, 2.79, 2.8], "Co": [2.62, 2.62, 2.8, 2.8, 3.0, 3.0]}, "bader_charge_e": -0.53, "largest_move_of_a_film_atom_Å": 0.5, "it_and_its_neighbours_Å": "In 0.00 0.00 -1.85; Al -1.50 -2.13 -2.08; Al 1.49 2.13 -2.08; Co -1.86 -0.66 -0.14; Co 1.86 0.66 -0.14; Al 2.53 -0.70 -2.08; Al -2.53 0.70 -2.08; Al -0.49 1.39 -4.20; Al 0.49 -1.39 -4.20; Al 0.51 -1.44 0.49; Al -0.51 1.44 0.49; Co 0.93 -2.63 -2.12; Co -0.93 2.63 -2.12; Co 1.88 0.66 -4.10; Co -1.88 -0.66 -4.10"}}, {"site_under_the_outermost_atoms_Å": 4.1, "the_guest_lies": "in the site", "formation_energy_eV": {"rev-vdW-DF2": 1.5, "RPBE": 1.83, "BEEF-vdW": 1.69, "r²SCAN+rVV10": 1.69, "range": "0.33 eV, 20% of their mean size", "signs": "agree"}, "in_rev-vdW-DF2": {"move_off_the_site_Å": 0.11, "height_over_the_clean_face's_outermost_atoms_Å": -4.03, "nearest_neighbours_Å": {"Al": [2.6, 2.6, 2.63, 2.63, 2.66, 2.66, 2.66, 2.66], "Co": [2.77, 2.77, 2.8, 2.8, 2.87, 2.87]}, "bader_charge_e": -0.84, "largest_move_of_a_film_atom_Å": 0.29, "it_and_its_neighbours_Å": "In 0.00 0.00 -4.03; Al -1.48 -2.14 -4.07; Al 1.48 2.14 -4.07; Al 2.53 -0.72 -4.07; Al -2.53 0.72 -4.07; Al -0.51 1.44 -1.85; Al 0.51 -1.44 -1.85; Al 0.50 -1.41 -6.23; Al -0.50 1.41 -6.23; Co -1.87 -0.66 -2.10; Co 1.87 0.66 -2.09; Co 0.94 -2.64 -4.08; Co -0.94 2.64 -4.08; Co -1.87 -0.66 -6.09; Co 1.87 0.66 -6.09"}}], "doubts": ["Some of these results are doubtful; see the notes after them."], "notes_on_the_results": {"doubts": ["The state at 2.1 Å isn't the lowest that was found. A structure with one of the film's atoms moved by over 1.5 Å lies 1.50 eV lower, in rev-vdW-DF2 on the structures' mesh, and such structures weren't sought for themselves."]}, "run_times": ["rev-vdW-DF2 single points on a crystal at several volumes in VASP, 2 runs (2 atoms): 338 to 432 s each on 16 vCPUs (AMD EPYC).", "RPBE single points on a crystal at several volumes in VASP, 2 runs (2 atoms): 24 to 76 s each on 16 vCPUs (AMD EPYC).", "BEEF-vdW single points on a crystal at several volumes in VASP, 2 runs (2 atoms): 388 to 399 s each on 16 vCPUs (AMD EPYC).", "r²SCAN+rVV10 single points on a crystal at several volumes in VASP, 2 runs (2 atoms): 83 to 214 s each on 16 vCPUs (AMD EPYC).", "a search with the learned potential PET-MAD, 4 runs (72 atoms): 46 to 67 s each on 16 vCPUs (AMD EPYC, Intel Xeon).", "rev-vdW-DF2 relaxation of a slab in VASP, with the learned potential PET-MAD choosing the steps, 6 runs (72 atoms): 583 to 1,059 s each on 16 vCPUs (AMD EPYC, Intel Xeon).", "rev-vdW-DF2 single point on a slab in VASP, with Bader's charges by critic2, 4 runs (72 atoms): 461 to 689 s each on 16 vCPUs (AMD EPYC, Intel Xeon).", "RPBE, BEEF-vdW and r²SCAN+rVV10 single points on a slab in VASP, 4 runs (72 atoms): 2,983 to 3,877 s each on 16 vCPUs (AMD EPYC).", "rev-vdW-DF2 test for spin in VASP, 4 runs (72 atoms): 3,365 to 9,403 s each on 16 vCPUs (AMD EPYC, Intel Xeon).", "rev-vdW-DF2 relaxation of a molecule, and its single points in four functionals, in VASP, 2 runs (2 to 4 atoms): 132 to 344 s each on 16 vCPUs (AMD EPYC)."]}